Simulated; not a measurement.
{"formula": "Na2H2S", "space_group": "I4/mmm", "property": "electric field gradients and quadrupole couplings", "method": {"name": "r²SCAN", "program": "dft", "known_error": "In our tests on 74 crystals, 83 quadrupole couplings of various elements lay typically 10% from the measured ones, and within 25% four times in five, though small ones can be far off."}, "notes": ["The gradients are for atoms at rest. Vzz is the tensor's principal value of largest size. A coupling is the size of eQVzz/h, for the isotope's tabulated quadrupole moment Q (Stone, IAEA, INDC(NDS)-0833, 2021).", "Our tests had no ²H.", "The remaining notes are on the crystal's structure and ground state.", "The gap in r²SCAN is typically 20 to 30% too narrow, by our tests."], "structure": {"cell": {"a": 4.764, "c": 6.423}, "sites": [["Na", "4d", 0, 0.5, 0.25], ["H", "4e", 0, 0, 0.4414], ["S", "2a", 0, 0, 0]], "relaxed_in": "r²SCAN", "starting_structure": "a calculated one from the Alexandria database"}, "values": {"sites": {"Na": {"Vzz_1e21_V_per_m2": 0.197, "asymmetry": 0.0, "Vzz_axis": "along c", "isotope": "23Na", "quadrupole_coupling_size_MHz": 0.495, "highest_NQR_line_MHz": 0.248}, "H": {"Vzz_1e21_V_per_m2": 2.97, "asymmetry": 0.0, "isotope": "2H", "quadrupole_coupling_size_MHz": 0.205, "highest_NQR_line_MHz": 0.154}, "S": {"Vzz_1e21_V_per_m2": 0.88, "asymmetry": 0.0, "isotope": "33S", "quadrupole_coupling_size_MHz": 1.48, "highest_NQR_line_MHz": 0.742}}}, "ground_state": {"method": "r²SCAN", "program": "dft", "energy_above_hull_meV_per_atom": 39, "magnetic_order": "none"}, "run_times": {"this_property": ["r²SCAN single point with electric field gradients (5 atoms, 8×8×8 k-mesh): 4 s on 4 vCPUs (Intel Xeon)."]}}